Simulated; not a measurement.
{"formula": "Ca3YV4O12", "space_group": "Pm", "property": "surface energy and work function", "of": {"face": "(0 0 1)", "terminations": ["2 O, with Ca at 0.92 Å, O at 1.04 Å, 2 V at 1.15 Å, O at 1.29 Å, Ca at 1.38 Å, 2 O at 2.33 Å and 2 O at 2.69 Å beneath it as cut", "2 O, with Ca at 0.91 Å, O at 1.03 Å, 2 V at 1.11 Å and O at 1.24 Å beneath it as cut"]}, "method": {"name": "r²SCAN on a slab", "program": "dft", "known_error": "In our r²SCAN tests on four faces of Fe and Ni, work functions were 0.25 to 1.0 eV too low, and Fe's mean surface energy matched measurement; other magnets' are untested."}, "notes": ["The slab was started in the crystal's magnetic order, and no other was tried at the face.", "The surface stress is rough: in our test on one face of a metal, it went from 0.8 to 1.9 N/m with the mesh and the thickness.", "The moments are sizes, for each element's outermost atoms, however deep those lie. Each is within a sphere whose radius is about 0.4 of its atom's shortest bond, so a change in that bond at the face changes the value by that alone.", "The cut breaks 14.9 Ca–O (2.39 to 2.60 Å) and 9.9 V–O (1.86 to 1.91 Å) bonds per nm², for the two new faces together.", "The slab's two sides differ, so its energy and stress are their means, and any pair of numbers is in the order of the terminations.", "The slab's atoms weren't shaken in DFT, so any distortion that orders the orbitals at the face may have been missed. In our tests with a U on six faces whose ions have a choice of orbitals, shaking lowered two surface energies, by 12 and 23%.", "The slab is bare and stoichiometric. A learned potential (PET-OMat) chose its cut and starting positions, from which r²SCAN relaxed it, with its middle held. A reconstruction may have been missed, and no other thickness was tried.", "The remaining notes are on the crystal's structure and ground state.", "Without a U, r²SCAN can turn an insulating oxide or halide with moments into a metal.", "r²SCAN can give a metal moments that are too large, or that the real one lacks, and can choose the wrong order."], "caution": "Some of these results are doubtful; see the notes after them.", "values": {"mean_surface_energy_J_per_m2": 1.27, "work_function_eV": null, "mean_tensile_surface_stress_averaged_over_directions_N_per_m": 0.3, "outer_atoms_move_out_from_slab_middle_A": [{"O": -0.13}, {"O": -0.11}], "moment_within_spheres_of_topmost_atoms_μB": [{"V": 0.65}, {"V": 0.69}], "their_moment_within_spheres_in_the_crystal_μB": [{"V": 0.93}, {"V": 0.89}]}, "structure": {"cell": {"a": 5.279, "b": 7.624, "c": 5.362, "beta": 90.19}, "sites": [["Ca", "1a", 0, 0, 0], ["Ca", "1a", 0.4866, 0, 0.4969], ["Ca", "1b", 0.504, 0.5, 0.5832], ["Y", "1b", 0.9832, 0.5, 0.0926], ["V", "2c", 0.4911, 0.2474, 0.0375], ["V", "2c", 0.9969, 0.2475, 0.5406], ["O", "1a", 0.568, 0, 0.0605], ["O", "1a", 0.9189, 0, 0.5615], ["O", "1b", 0.0705, 0.5, 0.5138], ["O", "1b", 0.4044, 0.5, 0.0211], ["O", "2c", 0.1965, 0.2155, 0.2538], ["O", "2c", 0.2934, 0.2124, 0.7549], ["O", "2c", 0.7025, 0.2931, 0.3195], ["O", "2c", 0.797, 0.2944, 0.8298]], "relaxed_in": "r²SCAN", "starting_structure": "a guess, made by putting other elements into another crystal's structure, and relaxing or resizing it with learned potentials", "slab": {"atoms": 40, "thickness_A": 10.7, "surface_cell": {"a": 5.28, "b": 7.62, "gamma": 90.0}}}, "ground_state": {"method": "r²SCAN", "program": "dft", "energy_above_hull_meV_per_atom": 0, "magnetic_order": "antiferromagnetic"}, "notes_on_the_results": {"notes": ["The crystal has next to no gap, but the slab has one of 0.25 eV, and its Fermi level is taken at the middle of that. So its levels are unreliable, and aren't given as values.", "In r²SCAN+U (U = 1 eV on V) the crystal is a metal. Here it's relaxed and cut without the U, which our slabs keep only for closed shells, or for magnets with a clear gap. The slab's d or f electrons may still have settled in other orbitals than the crystal's, which isn't checked directly.", "Another cut of this face gives 1.34 J/m², as the mean of its two sides.", "The remaining notes are on the crystal's structure and ground state.", "Against the structure on which the magnetic orders were first compared, the lowest one's relaxation strains the crystal by up to 1.3% and shifts atoms by up to 0.05 Å."]}, "run_times": {"this_property": ["The learned potential PET-OMat, first guess at the structure, which DFT may not use (20 atoms): 11 s on 4 vCPUs (Intel Xeon).", "The learned potential PET-OMat, screening and relaxations of candidate slabs, 4 runs (at most 96 atoms): from 87 s (1 face) to 5.7 min (13 faces) on 16 vCPUs (AMD EPYC), summing to 14 min.", "r²SCAN relaxation in a fixed cell, 5 runs (40 atoms, spin-polarised, cell with vacuum): from 3.8 min (35 k-points, 7 steps) to 7.0 min (49 k-points, 11 steps) on 16 vCPUs (AMD EPYC), summing to 24 min.", "r²SCAN single point, 8 runs (spin-polarised): from 3.5 min (20 atoms, 1,144 k-points) to 7.4 min (40 atoms, 121 k-points, cell with vacuum) on 16 vCPUs (AMD EPYC), summing to 40 min.", "r²SCAN single point with band energies, 3 runs (40 atoms, 88 k-points, bands at 29 k-points, spin-polarised, cell with vacuum): 5.9 to 11 min each on 16 vCPUs, summing to 23 min.", "Together these used 27 vCPU-hours.", "These runs were for 5 cuts of its faces together."]}}